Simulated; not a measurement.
{"formula": "Sr2NiPd2", "space_group": "Immm", "property": "plasma frequency and Fermi velocity", "method": {"name": "r²SCAN", "program": "The DFT code and BoltzTraP2 26.3.1", "known_error": "In our tests on 28 metals, its plasma frequencies missed the measured ones by 13% in the median and were mostly too high, most of all in the magnets Fe and FeSn, at 1.7 and 2.6 times the measured."}, "notes": ["BoltzTraP2 interpolated the bands from 6282 irreducible k-points. The sums over the Fermi surface are at 300 K, without spin–orbit coupling. The plasma frequency is Drude's, unscreened. All electrons are taken to have one mean free path λ, which isn't calculated. Correlations that make electrons heavier are left out.", "These are the figures of the magnetic order that is given, and can change much with that order."], "caution": "The crystal's structure or ground state is in some doubt; see the notes after the results.", "structure": {"cell": {"a": 4.361, "b": 5.606, "c": 9.204}, "sites": [["Sr", "4i", 0, 0, 0.3048], ["Ni", "2b", 0, 0.5, 0.5], ["Pd", "4g", 0, 0.2437, 0]], "relaxed_in": "r²SCAN", "starting_structure": "a calculated one from the Alexandria database"}, "values": {"plasma_frequency_eV": 2.96, "rms_fermi_velocity_1e5_m_per_s": 4.14, "resistivity_times_mean_free_path_1e-16_ohm_m2": 25.6, "lowest_plasma_frequency_eV": 2.37, "highest_plasma_frequency_eV": 3.29, "resistivity_times_mean_free_path_along_best_axis_1e-16_ohm_m2": 19.9, "resistivity_times_mean_free_path_along_worst_axis_1e-16_ohm_m2": 41.5}, "ground_state": {"method": "r²SCAN", "program": "dft", "energy_above_hull_meV_per_atom": 87, "magnetic_order": "antiferromagnetic", "kind_of_order_is_decided_in_this_method": false}, "notes_on_the_results": {"notes": ["The plasma frequency is 3.29 eV along a, 3.13 along b and 2.37 along c, with a root mean square of 2.96. On their own k-mesh, these sums have 0.44 states per eV and atom at the Fermi level.", "The resistivity times λ is 19.9 × 10⁻¹⁶ Ω m² along a, 23.2 along b and 41.5 along c, with a harmonic mean of 25.6.", "The remaining notes are on the crystal's structure and ground state.", "The magnetic order is undecided, since the lowest states are too close to rank with confidence. Only some starts reach its moments, and DFT often gives such a metal moments that the real one lacks, so this one's may not be real."]}, "run_times": {"this_property": ["r²SCAN single point with band energies, 24 runs (10 atoms, 480 k-points, spin-polarised): from 33 s (bands at 128 k-points) to 86 s (bands at 320 k-points) on 16 vCPUs (AMD EPYC), summing to 21 min.", "BoltzTraP2, band interpolation and Boltzmann transport, 4 runs (10 atoms, 12 bands): from 6 s (128 irreducible k-points) to 24 s (1,876 irreducible k-points) on 4 vCPUs (AMD EPYC), summing to 44 s.", "BoltzTraP2, band interpolation and Boltzmann transport (10 atoms, 12 bands, 6,282 irreducible k-points): 2.6 min on 32 vCPUs (AMD EPYC).", "Together these used 7.0 vCPU-hours."]}}